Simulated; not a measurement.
{"property": "XPS core-level shifts at a defect", "host": "wurtzite ZnO", "formula": "ZnO", "space_group": "P6_3mc", "defect": "Ag on a site of Zn next to Ga on a site of Zn", "symbol": "Ag_Zn–Ga_Zn(0)", "charge": 0, "series": ["Core-level shifts of Ag in wurtzite ZnO", "Core-level shifts of Ga in wurtzite ZnO", "Core-level shifts of the host's atoms around a guest on a site of Zn next to Ga on a site of Zn in wurtzite ZnO"], "method": "Every value is calculated by DFT, and not measured, in the plane-wave PAW program VASP 6.6.1. The cell has 140 sites, on a lattice from r²SCAN in our DFT code, with one mean-value k-point, a cutoff of 410 eV, a finer grid for the density than usual and the PAW files Ag, Ga_d_GW, O and Zn. The start is the lowest state of this charge in an earlier search of many sites, shapes and spins, in r²SCAN and HSE06. Its relaxation is in the meta-GGA r²SCAN, as a closed shell. That state's bonds, charges and core levels are used to choose at most three atoms, within 5.5 Å of the defect. On that structure, r²SCAN, the screened hybrid HSE06 and the GGA PBEsol give each one's binding energy as the difference of two total energies (ΔSCF), without and with a whole core hole. Its electron leaves the cell, the valence electrons relax, and the atoms and the other core electrons are held. The hole has no spin, and there is no spin–orbit coupling. Such an energy holds a constant of the PAW file, so only its shift is given, from a reference in the same supercell. Our own code aligns each cell with the perfect one by its far atoms' core levels, and takes out the potential of a charged defect's images, as Kumagai and Oba's point charges (Phys. Rev. B 89, 195205) in the crystal's calculated static permittivity. Bader charges are from critic2, with the smooth valence density summed in the whole density's basins, so they can differ from all-electron ones. The warm-ups start from neutral atoms' density, which in a charged cell draws a harmless warning from VASP's mixer (BRMIX).", "definitions": "A positive shift is to a higher binding energy. It's that between two peaks of one sample, with one Fermi level, in the limit of few defects. A defect that moves the Fermi level also moves all the peaks together, which isn't counted. A charged defect's own potential is counted, with no screening by free carriers or by a nearby defect of the other sign. The initial-state part is from the Kohn–Sham core level in the ground state, and the screening part is the rest, which is negative where the electrons screen the hole better than at the reference. The final state is the one that an SCF with a closed shell reached, and there are no satellites, widths or intensities. Few atoms lie beside a dilute defect, so a shift doesn't show that its peak could be seen. A small v is a vacancy.", "lab_check": "This method missed its lab check, whose mark was a mean miss of 25%. On 36 shifts of a host's atom with one or two known bonds changed, r²SCAN's mean miss was 0.63 eV, or 56% of the measured shifts' mean size (59% in HSE06 and 52% in PBEsol). Of the 34 that were measured at 0.3 eV or more, it gave 33 the right sign and 1 almost no shift, but it gave the smaller shift of Si–H in silicon the wrong sign. All are lines of O, C, Si, Ge or As, so no metal's line was checked, and none was measured at a lone defect in a bulk crystal. They are of the same bond at a surface, at an interface or in a film, where its strain, screening and charge differ. Our shift was too large in 13 of the 14 where our defect was charged (mostly O–H), and too small in 15 of the 22 where it was neutral. On 6 shifts between two forms of a guest, mostly in heavily doped or implanted samples, r²SCAN's mean miss was 2.55 eV (89%), with every sign right. Most of that miss is from two shifts in SiO₂ between forms of opposite charge, which it made about 2.5 times too large.", "known_error": "In our tests in r²SCAN, a cell about twice as large moved 35 shifts at 16 charged defects by a mean 0.02 eV (1.5% of their mean size) and at most 0.08, and 12 shifts at 6 neutral ones by a mean 0.04 eV (6%) and at most 0.15, at a deep defect in silicon. A cutoff of 600 eV with harder PAW files for the light elements moved 20 shifts by a mean 0.01 eV (0.7%). Like atoms' core levels in the perfect cells differ by up to 0.04 eV, and mostly by under 0.01, so a shift of under 0.1 eV means little. Searching 61 defects again, with three times the random moves, found a lower state at 7 of their 183 stable charges (4%).", "lines": [{"line": "Ag 3d", "atom": "Ag1", "which": "the defect's own Ag", "neighbours_in_r²SCAN": "4 O at 2.24 to 2.37 Å", "Bader_charge_in_r²SCAN_e": 0.55, "against": "the line of Ag_Zn(-1) in the same crystal", "shift_eV": {"r²SCAN": 0.5, "HSE06": 0.51, "PBEsol": 0.48}, "agreement_between_methods": "The three methods agree on the sign. They span 0.03 eV, or 6% of their mean size.", "parts_in_r²SCAN_eV": {"initial_state": 0.5, "screening": 0.0}, "alignment_and_images_included_in_r²SCAN_eV": 0.41, "reference_sites_in_r²SCAN": [{"neighbours": "4 O at 2.28 to 2.30 Å", "Bader_charge_e": 0.54}]}, {"line": "Ga 2p", "atom": "Ga2", "which": "the defect's own Ga", "neighbours_in_r²SCAN": "4 O at 1.82 to 1.88 Å", "Bader_charge_in_r²SCAN_e": 1.86, "against": "the line of Ga_Zn(+1) in the same crystal", "shift_eV": {"r²SCAN": -0.54, "HSE06": -0.56, "PBEsol": -0.52}, "agreement_between_methods": "The three methods agree on the sign. They span 0.04 eV, or 7% of their mean size.", "parts_in_r²SCAN_eV": {"initial_state": -0.54, "screening": 0.0}, "alignment_and_images_included_in_r²SCAN_eV": -0.29, "reference_sites_in_r²SCAN": [{"neighbours": "4 O at 1.87 to 1.88 Å", "Bader_charge_e": 1.86}]}, {"line": "O 1s", "atom": "O3", "which": "the O whose bonds the defect changes most, or one of several such, which is on or near a site of its own, 1.8 Å from the nearest part of the defect", "neighbours_in_r²SCAN": "1 Ga at 1.82 Å, 2 Zn at 1.96 to 1.97 Å and 1 Ag at 2.37 Å", "Bader_charge_in_r²SCAN_e": -1.27, "against": "the line of O in the perfect crystal", "shift_eV": {"r²SCAN": 0.07, "HSE06": 0.11, "PBEsol": 0.05}, "agreement_between_methods": "The three methods don't settle the sign, as at least one is within 0.1 eV of zero. They span 0.06 eV.", "parts_in_r²SCAN_eV": {"initial_state": 0.06, "screening": 0.01}, "alignment_and_images_included_in_r²SCAN_eV": 0.12, "reference_sites_in_r²SCAN": [{"neighbours": "4 Zn at 1.97 to 1.98 Å", "Bader_charge_e": -1.27}]}], "structure_in_r²SCAN": {"shape": "One Ag lies on a 4-fold site of Zn, with 4 O at 2.24 to 2.37 Å. One Ga lies on a 4-fold site of Zn, with 4 O at 1.82 to 1.88 Å. Those two atoms are 3.38 Å apart.", "largest_force_eV_per_Å": 0.03, "triplet_above_the_closed_shell_at_this_structure_and_k_point_eV": 1.8, "nearest_and_most_shifted_atoms": {"columns": "atom, x, y and z (Å from the defect's middle), Bader charge (e), and initial-state shift (eV; Ag 3d, Ga 2p, O 1s and Zn 2p) from its own site in the perfect crystal, or for one of the defect's own atoms from its reference", "rows": ["Ag1 -1.687 -0.006 0.053 +0.55 +0.50", "Ga2 1.688 0.006 -0.053 +1.86 -0.54", "O3 0.322 -0.997 -0.730 -1.27 +0.06", "O4 1.672 1.785 -0.636 -1.29 +0.65", "O5 3.251 -0.860 -0.630 -1.29 +0.57", "O6 1.671 0.013 1.826 -1.29 +0.64", "O7 -3.458 -1.085 -0.796 -1.23 -0.58", "O8 -1.562 0.023 2.315 -1.24 -0.48", "O9 -1.566 2.125 -0.761 -1.24 -0.57", "Zn10 -3.217 -0.940 2.602 +1.27 -0.14", "Zn11 -4.838 0.012 -0.034 +1.27 -0.21", "Zn12 3.273 -0.909 -2.662 +1.27 +0.21", "Zn13 -1.576 1.927 2.608 +1.27 -0.14", "Zn14 3.302 -0.925 2.556 +1.27 +0.25", "Zn15 -3.217 -2.825 -0.029 +1.27 -0.19", "Zn16 -3.201 2.829 -0.033 +1.27 -0.19", "Zn17 3.302 2.827 -0.041 +1.27 +0.24"]}, "references": {"Ag_Zn(-1)": "One Ag lies on a 4-fold site of Zn, with 4 O at 2.28 to 2.30 Å.", "Ga_Zn(+1)": "One Ga lies on a 4-fold site of Zn, with 4 O at 1.87 to 1.88 Å."}, "primitive_cell_Å": ["3.2354 0.0000 0.0000", "-1.6177 2.8020 0.0000", "0.0000 0.0000 5.2115"], "supercell_matrix": [[2, 4, -1], [1, -3, -1], [-4, -3, -1]], "nearest_image_Å": 12.4}, "run_times": ["r²SCAN relaxation in VASP, with core levels and a triplet's single point, 3 runs (140 atoms): 757 to 1,034 s each on 16 vCPUs (AMD EPYC, Intel Xeon).", "r²SCAN relaxation of the perfect cell in VASP, with core levels (140 atoms): 606 s on 16 vCPUs (AMD EPYC).", "r²SCAN single point in VASP, and its Bader charges in critic2, 4 runs (140 atoms): 305 to 525 s each on 16 vCPUs (AMD EPYC).", "r²SCAN single points without a core hole and with each, in VASP, from a semilocal warm-up, 4 runs (140 atoms): 531 to 1,801 s each on 16 vCPUs (AMD EPYC, Intel Xeon).", "HSE06 single point without a core hole, in VASP, from a semilocal warm-up, 4 runs (140 atoms): 999 to 1,516 s each on 16 vCPUs (AMD EPYC, Intel Xeon).", "HSE06 single point with a core hole, in VASP, from a semilocal warm-up, 6 runs (140 atoms): 1,149 to 1,996 s each on 16 vCPUs (AMD EPYC, Intel Xeon).", "PBEsol single points without a core hole and with each, in VASP, from a semilocal warm-up, 4 runs (140 atoms): 320 to 913 s each on 16 vCPUs (AMD EPYC, Intel Xeon).", "PBEsol single point without a core hole, in VASP, from a semilocal warm-up (140 atoms): 241 s on 16 vCPUs (AMD EPYC)."]}